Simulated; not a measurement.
{"formula": "Mn4SnH2Si4B2O18", "space_group": "P-1", "property": "dielectric response", "method": {"name": "r²SCAN+U (U = 1.7 eV on Mn) finite displacements for the vibrations and the Born charges, by forces and Berry phases, and HSE06 perturbation theory for the electronic permittivity, at 0 K, in its magnetic order", "program": "dft", "known_error": "In our tests of this method on magnetic insulators in which HSE06 gave a value, most of them with a U, the electronic permittivity was typically 5% from the measured one (12 crystals, whose mean errors reached 10%), and the static one typically 7% (15, many measured at room temperature, whose mean errors reached 21%), but no tested crystal was molecular or hydrogen-bonded."}, "notes": ["Perturbation theory here doesn't take r²SCAN with spin, so the electronic permittivity is HSE06's, on the same structure.", "Harmonic stretches of bonds to H lie several per cent above the real ones.", "Any group that turns in the real crystal, and would add to the static permittivity, is held here in one orientation.", "The indices and the reflectance, at normal incidence, hold well below the gap and above the vibrations, and the polarisability is by Clausius and Mossotti's relation. A single permittivity is a mean over directions, and the single index and the reflectance follow from the mean electronic permittivity. The principal indices are listed lowest first, and the birefringence is their spread.", "Tensors have x along a and y in the plane of a and b, and a Born tensor is that of the atom at its site's listed position, with a row for each direction of the field. An element's sites are numbered in the structure's order.", "The listed frequencies are harmonic, at Γ and transverse, with each degenerate set given once. Stability away from Γ wasn't calculated.", "The values leave out spin–orbit coupling.", "The remaining notes are on the crystal's structure and ground state.", "In our tests on oxides of divalent Mn or Ni, the gap in r²SCAN with a U was mostly too narrow, by up to 1.8 eV.", "r²SCAN+U can choose the wrong magnetic order, or give one to a crystal that really has none."], "structure": {"cell": {"a": 6.99, "b": 7.37, "c": 7.678, "alpha": 78.27, "beta": 62.97, "gamma": 76.93}, "sites": [["Mn", "2i", 0.0415, 0.2878, 0.2638], ["Mn", "2i", 0.4547, 0.7234, 0.7357], ["Sn", "1a", 0, 0, 0], ["H", "2i", 0.3291, 0.9516, 0.3412], ["Si", "2i", 0.246, 0.6743, 0.2226], ["Si", "2i", 0.3168, 0.3269, 0.7572], ["B", "2i", 0.1795, 0.1239, 0.5686], ["O", "2i", 0.0239, 0.7472, 0.4101], ["O", "2i", 0.1464, 0.9571, 0.709], ["O", "2i", 0.1574, 0.2204, 0.963], ["O", "2i", 0.2495, 0.55, 0.734], ["O", "2i", 0.2507, 0.8052, 0.0223], ["O", "2i", 0.2824, 0.4552, 0.2065], ["O", "2i", 0.2815, 0.0839, 0.3606], ["O", "2i", 0.3332, 0.2291, 0.5765], ["O", "2i", 0.4354, 0.7254, 0.2639]], "relaxed_in": "r²SCAN+U (U = 1.7 eV on Mn)", "starting_structure": "a measured one from the Crystallography Open Database"}, "values": {"static_permittivity": 7.57, "electronic_permittivity": 2.88, "ionic_permittivity": 4.69, "refractive_index": 1.7, "principal_refractive_indices": [1.687, 1.701, 1.703], "birefringence": 0.016, "reflectance_below_the_gap": 0.067, "electronic_polarisability_Å3_per_formula_unit": 31.3, "static_permittivity_tensor": [[7.98, -0.22, 0.12], [-0.22, 7.62, -0.2], [0.12, -0.2, 7.11]], "electronic_permittivity_tensor": [[2.9, 0, 0], [0, 2.89, 0.01], [0, 0.01, 2.85]], "born_charges_e": [{"site": "Mn1", "mean": 2.39, "tensor": [[2.61, 0.08, 0.23], [0.13, 2.2, 0.02], [0.34, 0.03, 2.35]]}, {"site": "Mn2", "mean": 2.38, "tensor": [[2.55, -0.08, -0.25], [-0.11, 2.19, 0.02], [-0.31, 0.03, 2.39]]}, {"site": "Sn", "mean": 3.93, "tensor": [[3.71, 0.03, 0], [-0.07, 4.26, -0.09], [0, -0.23, 3.82]]}, {"site": "H", "mean": 0.65, "tensor": [[0.38, -0.03, -0.01], [-0.02, 1.14, 0.29], [-0.01, 0.31, 0.42]]}, {"site": "Si1", "mean": 3.24, "tensor": [[3.3, -0.15, 0.25], [-0.14, 3.31, -0.02], [0.05, -0.05, 3.1]]}, {"site": "Si2", "mean": 3.25, "tensor": [[3.35, 0.13, -0.23], [0.15, 3.31, -0.18], [-0.09, 0.01, 3.08]]}, {"site": "B", "mean": 2.43, "tensor": [[2.47, -0.05, -0.02], [0.02, 2.36, -0.22], [-0.05, -0.35, 2.46]]}, {"site": "O1", "mean": -1.82, "tensor": [[-1.88, 0.7, 0.3], [0.57, -1.6, -0.29], [0.18, -0.28, -1.99]]}, {"site": "O2", "mean": -1.85, "tensor": [[-1.42, -0.03, -0.01], [-0.01, -2.07, 0.36], [-0.01, 0.44, -2.05]]}, {"site": "O3", "mean": -1.87, "tensor": [[-1.59, -0.6, 0.35], [-0.54, -1.76, 0.28], [0.22, 0.23, -2.25]]}, {"site": "O4", "mean": -1.8, "tensor": [[-1.88, 0.05, 0.02], [0.08, -2.37, 0.12], [0.01, 0.04, -1.14]]}, {"site": "O5", "mean": -1.87, "tensor": [[-1.58, 0.62, -0.3], [0.56, -1.79, 0.25], [-0.15, 0.26, -2.23]]}, {"site": "O6", "mean": -1.8, "tensor": [[-1.89, -0.03, -0.03], [-0.07, -2.28, 0.1], [0, 0.12, -1.24]]}, {"site": "O7", "mean": -1.52, "tensor": [[-1.31, 0.01, -0.03], [-0.03, -1.55, -0.25], [-0.03, -0.22, -1.71]]}, {"site": "O8", "mean": -1.84, "tensor": [[-1.94, -0.66, -0.2], [-0.56, -1.56, -0.25], [-0.09, -0.26, -2.01]]}, {"site": "O9", "mean": -1.92, "tensor": [[-3.02, 0.02, -0.08], [0.03, -1.64, -0.17], [-0.07, -0.19, -1.1]]}], "infrared_active_frequencies_cm-1": [110, 121, 133, 154, 161, 171, 190, 209, 210, 219, 233, 243, 263, 284, 298, 310, 323, 339, 357, 389, 425, 440, 451, 477, 496, 512, 543, 563, 586, 607, 692, 711, 781, 837, 901, 922, 927, 936, 990, 1011, 1023, 1065, 1115, 1150, 3492], "permittivity_that_each_adds": [0.35, 0.06, 0.06, 0.1, 0.33, 0.14, 0.1, 0.64, 0.26, 0.01, 0.11, 0.16, 0.38, 0.15, 0.06, 0.04, 0.02, 0.03, 0.05, 0.02, 0.08, 0.02, 0.35, 0.01, 0.08, 0.01, 0.08, 0.01, 0.2, 0.01, 0.01, 0.0, 0.02, 0.0, 0.11, 0.1, 0.11, 0.18, 0.01, 0.04, 0.05, 0.07, 0.03, 0.04, 0.01], "other_optical_frequencies_cm-1": [99, 108, 114, 129, 138, 147, 161, 172, 204, 213, 218, 227, 245, 271, 283, 316, 330, 348, 364, 376, 417, 423, 450, 470, 487, 524, 529, 555, 594, 618, 691, 715, 794, 836, 893, 913, 934, 971, 977, 985, 1026, 1052, 1114, 1149, 3488], "highest_polar_longitudinal_frequency_cm-1": 3515}, "ground_state": {"method": "r²SCAN+U", "program": "dft", "energy_above_hull_meV_per_atom": 0, "magnetic_order": "ferrimagnetic"}, "notes_on_the_results": {"notes": ["Of the 4.69 that the ions add to the mean permittivity, 0.64 comes from the vibration at 209 cm⁻¹ (kinetic energy 57% Mn, 28% O and 10% Sn) and 0.38 from that at 263 cm⁻¹ (62% O, 20% Mn and 13% Sn). The lowest vibration that adds 0.1 or more is at 110 cm⁻¹ (81% Mn and 15% O), and adds 0.35. The polar vibrations' mean frequency, weighted by what each adds and taken over inverse squares, is 216 cm⁻¹.", "The lowest optical vibration's kinetic energy is 64% Mn and 32% O, and the highest one's 94% H.", "The structure's symmetry forbids piezoelectricity.", "For comparison, the crystal was relaxed again and calculated wholly in PBEsol, with a U of 3.9 eV on Mn. Its volume there is 0.3% larger. Its gap on the k-mesh is then 3.21 eV. That gives a mean electronic permittivity of 3.16 and a static one of 8.07, with the lowest vibration at 95 cm⁻¹. That relaxation, and any run in PBEsol with phonons or Berry phases, count in this record's times, but not in its values.", "The remaining notes are on the crystal's structure and ground state.", "Its opposed Mn moments are equal, as in an antiferromagnet, and it counts as ferrimagnetic only because no symmetry relates their sites."]}, "run_times": {"this_property": ["r²SCAN+U finite-difference Γ-point phonons with their ground state (31 atoms, 36 k-points, spin-polarised): 14 min on 16 vCPUs (AMD EPYC).", "r²SCAN+U single point with Berry-phase polarisation, 94 runs (31 atoms, 36 k-points, spin-polarised): 12 to 48 s each on 16 vCPUs, summing to 47 min.", "HSE06 single point (31 atoms, 8 k-points, spin-polarised): 76 s on 16 vCPUs (Intel Xeon).", "HSE06 DFPT permittivity and Born charges with their ground state (31 atoms, 8 k-points, further k-points of its own for the field's response, spin-polarised): 19 min on 16 vCPUs (Intel Xeon).", "PBEsol+U single point, 2 runs (31 atoms, spin-polarised): 16 s (36 k-points) and 17 s (120 k-points) on 16 vCPUs.", "PBEsol+U relaxation (31 atoms, 36 k-points, spin-polarised, 6 steps): 37 s on 16 vCPUs (Intel Xeon).", "PBEsol+U single point with band energies, 2 runs (31 atoms, 120 k-points, spin-polarised): 53 s (bands at 22 k-points) and 83 s (bands at 141 k-points) on 16 vCPUs (Intel Xeon).", "PBEsol+U DFPT Γ-point phonons, permittivity and Born charges with their ground state (31 atoms, 36 k-points, further k-points of its own for the field's response, spin-polarised): 2.2 min on 16 vCPUs (AMD EPYC).", "Together these used 23 vCPU-hours."]}}